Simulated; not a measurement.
{"formula": "Ni3FeSe8", "space_group": "C2/m", "property": "electric field gradients and quadrupole couplings", "method": {"name": "r²SCAN+rVV10", "program": "our DFT code", "known_error": "These runs use our DFT code's usual PAW data, as the ground state did."}, "notes": ["The gradients are for atoms at rest. Vzz is the tensor's principal value of largest size. A coupling is the size of eQVzz/h, for the isotope's tabulated quadrupole moment Q (Stone, IAEA, INDC(NDS)-0833, 2021). A site's number counts its element's sites in the structure's order.", "The gradients are those of the magnetic state, whose order, uneven filling of the orbitals or slight distortion can give a site a gradient or an asymmetry that the structure's symmetry forbids. Where it makes a site's atoms differ, the largest is given. An NQR line leaves out the hyperfine field of that order, which would split it.", "The remaining notes are on the crystal's structure and ground state.", "Without a U, r²SCAN+rVV10 can turn an insulating sulfide or selenide with moments into a metal, as r²SCAN did GaV₄S₈ in our tests, though most such metals had no gap in HSE06 either.", "r²SCAN+rVV10 can give a metal moments that are too large, or that the real one lacks, and can choose the wrong order."], "caution": "Some of these results are doubtful; see the notes after them.", "structure": {"cell": {"a": 12.234, "b": 7.068, "c": 5.101, "beta": 89.58}, "sites": [["Ni", "2a", 0, 0, 0], ["Ni", "4e", 0.25, 0.25, 0], ["Fe", "2b", 0, 0.5, 0], ["Se", "4i", 0.1659, 0, 0.2353], ["Se", "4i", 0.3343, 0, 0.7548], ["Se", "8j", 0.0843, 0.2511, 0.7545]], "relaxed_in": "r²SCAN+rVV10", "starting_structure": "a calculated one from the Alexandria database"}, "values": {"sites": {"Ni1": {"Vzz_1e21_V_per_m2": -2.32, "asymmetry": 0.32, "Vzz_axis": "towards a neighbouring Se", "isotope": "61Ni", "quadrupole_coupling_size_MHz": 9.07, "highest_NQR_line_MHz": 4.61}, "Ni2": {"Vzz_1e21_V_per_m2": -1.5, "asymmetry": 0.79, "Vzz_axis": "at 15° to its shortest bond (to Se)", "isotope": "61Ni", "quadrupole_coupling_size_MHz": 5.87, "highest_NQR_line_MHz": 3.23}, "Fe": {"Vzz_1e21_V_per_m2": -6.14, "asymmetry": 0.82}, "Se1": {"Vzz_1e21_V_per_m2": 4.38, "asymmetry": 0.31}, "Se2": {"Vzz_1e21_V_per_m2": -10.4, "asymmetry": 0.77}, "Se3": {"Vzz_1e21_V_per_m2": -9.44, "asymmetry": 0.86}}}, "ground_state": {"method": "r²SCAN+rVV10", "program": "our DFT code", "energy_above_hull_meV_per_atom": 33, "magnetic_order": "antiferromagnetic"}, "notes_on_the_results": {"notes": ["The gradient at Ni1 and Ni2 is less sure than the known error says. In our repeats of gradients over 0.3 × 10²¹ V/m² that passed our other checks, our DFT code's and VASP's sizes differed by over a quarter at 17 of 48 sites of Ni, against 4% of the sites of most other elements.", "At Fe, Se1, Se2 and Se3, a coarser mesh of k-points may change the gradient by up to a quarter, or by 0.04 × 10²¹ V/m² where it is small.", "Where the asymmetry is near 1, Vzz's sign and axis say little.", "The remaining notes are on the crystal's structure and ground state.", "The crystal's relaxation moved far from the starting structure.", "The crystal's structure is within 0.1 Å of space group P-3m1."]}, "run_times": {"this_property": ["Our DFT code, r²SCAN+rVV10 single point with electric field gradients (24 atoms, 480 k-points, spin-polarised): 6.0 min on 16 vCPUs (Intel Xeon).", "Our DFT code, r²SCAN+rVV10 single point with electric field gradients on a coarser k-mesh as a check (24 atoms, 192 k-points, spin-polarised): 95 s on 16 vCPUs (Intel Xeon).", "Together these used 2.0 vCPU-hours."]}}